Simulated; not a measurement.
{"formula": "HgP2", "space_group": "Pna2_1", "property": "point defect", "of": {"defect": "Ge on P's site", "site": ["P", "4a", 0.1195, 0.437, 0.3492]}, "method": {"name": "DD-RSH-CAM supercell at one k-point, with the atoms held where r²SCAN left them after a search in PBEsol, and corrected for its size", "program": "VASP 6.6.1, with our DFT code for the band gap and the permittivities, and pydefect 0.10.1 for the correction", "known_error": "Four deep acceptors' levels were 0.4 to 1.2 eV deeper than measured."}, "notes": ["Only the nearest neighbours are listed, so longer bonds may be left out.", "The remaining notes are on the crystal's structure and ground state.", "The gap in r²SCAN is typically 20 to 30% too narrow, by our tests."], "caution": "Some of these results are doubtful; see the notes after them.", "values": {"host_band_gap_eV": 1.88, "stable_charges": [0, -1], "transition_levels": [{"charges": "0/-1", "above_valence_band_eV": null, "below_conduction_band_eV": null}]}, "structure": {"cell": {"a": 9.863, "b": 5.447, "c": 5.154}, "sites": [["Hg", "4a", 0.1582, 0.1092, 0], ["P", "4a", 0.0082, 0.7289, 0.1547], ["P", "4a", 0.1195, 0.437, 0.3492]], "relaxed_in": "r²SCAN", "starting_structure": "a calculated one from the Open Quantum Materials Database"}, "ground_state": {"method": "r²SCAN", "program": "our DFT code", "energy_above_hull_meV_per_atom": 0, "magnetic_order": "none"}, "notes_on_the_results": {"notes": ["Charges from +1 to −1 were calculated, in a supercell of 48 atoms whose images lie 10.9 Å apart. There, at one mean-value k-point, away from Γ, VASP relaxed eight defect structures with PBEsol, and then, with r²SCAN, the best at each charge that the defect held. A relaxation stops, often at its first step in the second functional, once it is predicted to gain under 4 meV more in the first or 8 meV in the second, and that gain is counted. One that runs out of steps may have up to 50 meV left. The size correction (after Kumagai and Oba) uses a static permittivity of 14.2 to 16.3 by axis. Of two sites it is on the one that is lowest at a charge of −1, by 0.11 eV in PBEsol. Its other charges were started only there, and on another site its levels may differ.", "VASP then ran DD-RSH-CAM on three of the defect's structures and on the perfect cell, with the atoms held. Those are the states that were stable in r²SCAN or might become so, and the hybrid hasn't tested any other charge. The valence-band top is the perfect cell's highest level, moved by r²SCAN's step from its k-point to the true top, and the gap of 1.9 eV is DD-RSH-CAM's by our DFT code. These values leave out spin–orbit coupling, which widens the ground state's gap by 0.02 eV. DD-RSH-CAM's share of exact exchange falls from 100% at short range to 9% at long range, which is the inverse of the crystal's electronic permittivity, and is half way between at 0.4 Å.", "A carrier is widely spread in the hybrid. In so small a cell its exchange with itself and the size correction then make its level too deep, so that isn't settled. In our tests such acceptors came out 0.15 to 0.35 eV deeper than measured.", "A charge of +1 isn't counted, since its last carriers are probably the band's own, which only so small a cell holds near the defect.", "As the Fermi level rises through the gap, the defect's charge seems to go from +1 to 0, then −1. (+1/0) isn't settled, and came out 0.15 eV above the valence-band top and 1.73 eV below the conduction-band bottom. (0/−1) isn't settled, and came out 0.41 eV above the valence-band top and 1.47 eV below the conduction-band bottom.", "Counting from the valence-band top, the study from r²SCAN's energies, in HSE06's gap of 1.9 eV, has (0/−1) at 0.20 eV. That puts (0/−1) 1.72 eV below HSE06's conduction-band bottom.", "At a charge of −1, it has 2 P at 2.31 Å and 2 Hg at 2.51 to 2.55 Å, where P had 2 P at 2.18 to 2.21 Å and 2 Hg at 2.51 to 2.56 Å. At a charge of 0, with one unpaired electron, it has 2 P at 2.32 Å and 2 Hg at 2.54 to 2.64 Å, where P had 2 P at 2.18 to 2.21 Å and 2 Hg at 2.51 to 2.56 Å. At a charge of +1, it has 2 P at 2.32 Å and 2 Hg at 2.56 to 2.73 Å, where P had 2 P at 2.18 to 2.21 Å and 2 Hg at 2.51 to 2.56 Å.", "At a charge of +1 and 0 a carrier has a wide orbital, which in so small a cell gains up to 0.16 eV too much by exchange with itself, so it may be bound that much less."]}, "run_times": {"this_property": ["Our DFT code, r²SCAN DFPT permittivity and Born charges with their ground state (12 atoms, 72 k-points, 196-point k-mesh for the density and further k-points of its own for the field's response): 58 s on 16 vCPUs (AMD EPYC).", "Our DFT code, RPA@r²SCAN dielectric matrix at one q-point with its ground state (12 atoms, 4 k-points, 1,155 empty bands, 150 eV screening cutoff): 53 s on 16 vCPUs (AMD EPYC).", "Our DFT code, DD-RSH-CAM single point (12 atoms, 64 k-points): 85 s on 16 vCPUs (AMD EPYC).", "Our DFT code, DD-RSH-CAM's screened stand-in single point with band energies (12 atoms, 64 k-points, bands at 4 k-points): 2.0 min on 16 vCPUs (AMD EPYC).", "Our DFT code, r²SCAN single point (12 atoms, 36 k-points): 10 s on 4 vCPUs (AMD EPYC).", "Our DFT code, HSE06 single point with band energies (12 atoms, 64 k-points, bands at 4 k-points): 1.9 min on 16 vCPUs (AMD EPYC).", "Our DFT code, r²SCAN single point with band energies (12 atoms, 64 k-points, bands at 4 k-points): 13 s on 4 vCPUs (AMD EPYC).", "Our DFT code, r²SCAN DFPT Γ-point phonons, permittivity and Born charges with their ground state (12 atoms, 72 k-points, 196-point k-mesh for the density and further k-points of its own for the field's response): 87 s on 16 vCPUs (AMD EPYC).", "pydefect, finite-size charge corrections, 9 runs: 2 to 3 s each on 4 vCPUs (AMD EPYC), summing to 20 s.", "Its runs, timed or not, include those on the perfect crystal, and the semilocal search for the defect's structures."]}}